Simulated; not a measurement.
{"formula": "Ca2Mg5Si8O22(OH)2", "space_group": "C2/m", "property": "relaxed structure and ground state", "method": {"name": "PBEsol", "program": "dft", "in_general": "The crystal is relaxed with density functional theory in a plane-wave PAW code, using PBEsol, a GGA functional, with spin. DFT starts from a learned potential's guess (PET-MAD or PET-OMat) where that lies near the starting structure, and from the starting structure too where the guess goes far. A few collinear magnetic orders are tried wherever a moment survives, and the relaxation keeps the starting symmetry unless such an order lowers it. All this is at 0 K, for perfectly ordered crystals, without zero-point energy, spin–orbit coupling, a Hubbard U or long-range dispersion forces."}, "structure": {"cell": {"a": 9.875, "b": 18.044, "c": 5.288, "beta": 104.62}, "sites": [["Ca", "4g", 0, 0.2779, 0], ["Mg", "2c", 0, 0, 0.5], ["Mg", "4g", 0, 0.0878, 0], ["Mg", "4h", 0, 0.1766, 0.5], ["H", "4i", 0.2111, 0, 0.2669], ["Si", "8j", 0.2123, 0.3281, 0.6973], ["Si", "8j", 0.2209, 0.4155, 0.205], ["O", "4i", 0.1096, 0, 0.215], ["O", "4i", 0.3365, 0, 0.7863], ["O", "8j", 0.1104, 0.0864, 0.7166], ["O", "8j", 0.1178, 0.1722, 0.223], ["O", "8j", 0.1338, 0.2513, 0.7112], ["O", "8j", 0.1535, 0.3646, 0.4001], ["O", "8j", 0.1561, 0.3818, 0.9107]], "relaxed_in": "PBEsol", "starting_structure": "a measured one from the Crystallography Open Database", "before_relaxation": {"space_group": "C2/m", "cell": {"a": 9.836, "b": 18.045, "c": 5.275, "beta": 104.75}, "sites": [["Ca", "4g", 0, 0.278, 0], ["Mg", "2c", 0, 0, 0.5], ["Mg", "4g", 0, 0.0878, 0], ["Mg", "4h", 0, 0.1765, 0.5], ["H", "4i", 0.196, 0, 0.264], ["Si", "8j", 0.2116, 0.3289, 0.6953], ["Si", "8j", 0.2194, 0.4161, 0.2028], ["O", "4i", 0.1085, 0, 0.2155], ["O", "4i", 0.3377, 0, 0.7928], ["O", "8j", 0.1119, 0.0857, 0.718], ["O", "8j", 0.1187, 0.1709, 0.2244], ["O", "8j", 0.1351, 0.2519, 0.7069], ["O", "8j", 0.1534, 0.3656, 0.3995], ["O", "8j", 0.156, 0.3812, 0.9109]]}}, "values": {"volume_Å3_per_atom": 11.12, "density_g_per_cm3": 2.96, "formation_energy_eV_per_atom": -2.823, "band_gap_eV": 4.94, "least_direct_gap_eV": 4.94, "magnetic_order": "none"}, "measured": ["Measured at an unlisted temperature: a = 9.836 Å, b = 18.045 Å, c = 5.275 Å and β = 104.75° (Merli et al., American Mineralogist 85, 532, 2000; COD 9002334). The relaxed volume is 0.7% larger. In the measured cell, the relaxed fractional coordinates put every atom but H within 0.04 Å of its measured place, and every H within 0.15 Å. A measured place of H is often rough, above all where it was found with X-rays, which hardly see H and put it too near the atom that it is bonded to."], "notes_on_the_results": {"notes": ["Relaxed Ca₂Mg₅Si₈O₂₂(OH)₂: space group C2/m, 41 atoms in the primitive cell, 11.12 Å³ per atom, 2.96 g/cm³", "Neighbours: Ca has 8 O at 2.31 to 2.76 Å. Mg1, Mg2 and Mg3 have 6 O at 2.02 to 2.13 Å [MgO₆ octahedron, angles 80 to 97°]. H has 1 O at 0.97 Å, and faces 1 O at 2.71 Å (O–H···O 117°). Si1 and Si2 have 4 O at 1.60 to 1.68 Å [SiO₄ tetrahedron, angles 103 to 118°]. O1 has 1 H at 0.97 Å and 3 Mg (1 at 2.07 and 2 at 2.09 Å). O2 has 2 Si at 1.63 Å (138° apart). O3 has 1 Si at 1.61 Å and 3 Mg (1 at 2.06, 1 at 2.07 and 1 at 2.13 Å). O4 has 1 Si at 1.62 Å, 2 Mg at 2.09 Å and 1 Ca at 2.39 Å. O5 has 1 Si at 1.60 Å, 1 Mg at 2.02 Å and 1 Ca at 2.31 Å. O6 and O7 have 2 Si at 1.64 to 1.68 Å (135 to 137° apart) and 1 Ca at 2.54 to 2.76 Å. The shortest Si–Si distance is 3.05 Å, Ca–Si 3.08 Å, Mg–Mg 3.08 Å, Mg–Si 3.19 Å and Ca–Mg 3.21 Å.", "Formation energy: −2.823 eV per atom, from fcc Ca (space group Fm-3m), hcp Mg (space group P6_3/mmc), H₂ molecules, Si (space group Fd-3m) and O₂ molecules.", "Magnetism: no moments survive from a start with parallel spins.", "Band gap (PBEsol): 4.94 eV, direct, at Γ. The valence bands are as high at the zone-boundary point k = (0, 1, 0), to within 0.01 eV. Here k is in the reciprocal axes of the conventional cell."]}, "run_times": {"this_calculation": ["The learned potential PET-MAD, first guess at the structure, which DFT may not use (41 atoms): 13 s on 4 vCPUs (AMD EPYC).", "PBEsol single point, 2 runs (41 atoms): 11 s (24 k-points, spin-polarised) and 16 s (105 k-points) on 16 vCPUs (Intel Xeon).", "PBEsol relaxation (41 atoms, 24 k-points, 5 steps): 7 s on 16 vCPUs (AMD EPYC).", "PBEsol single point with band energies, 2 runs (41 atoms, 24 k-points): 8 s (bands at 19 k-points) and 15 s (bands at 81 k-points) on 16 vCPUs (AMD EPYC).", "Together these used 16 vCPU-minutes."]}}